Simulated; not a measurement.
{"formula": "AuSn", "space_group": "Pnma", "property": "phonon spectrum", "method": {"name": "harmonic phonons by finite displacements in r²SCAN", "program": "The DFT code for the forces and phonopy 4.13 for the interpolation, with our own scripts for the force constants and sums", "known_error": "In our tests on crystals that r²SCAN makes metals without moments, the entropy at 298 K was typically 2% from the measured one and at worst 13% too low (13 crystals), the highest optical frequency at Γ, without any longitudinal shift, typically 4% and at worst 14% (14), and the zone's boundary wasn't tested."}, "notes": ["The force constants are from frozen waves at 10 distinct wavevectors, on a superlattice that is at least 11 Å across. The softest waves were calculated again with more k-points.", "The electrons are smeared by 0.15 eV, which weakens any anomaly that comes from the Fermi surface.", "The sums over the modes are given whether or not the crystal survives to each temperature, and leave out anharmonicity, thermal expansion and the electrons' part.", "The k-points can move a metal's low modes far: in our tests a denser mesh raised one by half in one metal, and made a large imaginary one real in another.", "An instability that the Fermi surface causes between the calculated wavevectors could be missed, as could a weak one to a uniform strain.", "The Debye temperature is that of a Debye spectrum with the same mean frequency, and can lie far from the usual one, which rests on the sound waves.", "The dispersion's lines are in the reciprocal axes of the conventional cell, and run from Γ up to the wave that doubles the primitive cell. A point with * is interpolated, which is least sure for the lowest branches, and can make a real mode imaginary.", "Wavevectors q are in the reciprocal axes of the conventional cell.", "The values leave out spin–orbit coupling."], "structure": {"cell": {"a": 8.609, "b": 3.639, "c": 5.614}, "sites": [["Au", "4c", 0.0908, 0.25, 0.1654], ["Sn", "4c", 0.1516, 0.25, 0.6585]], "relaxed_in": "r²SCAN", "starting_structure": "a calculated one from the Alexandria database"}, "values": {"has_imaginary_modes": false, "highest_frequency_cm-1": 142, "optical_frequencies_at_gamma_cm-1": [35, 41, 50, 50, 51, 56, 58, 69, 69, 73, 76, 79, 95, 104, 106, 114, 117, 129, 130, 131, 142], "frequencies_at_zone_boundary_cm-1": {"q = (0, 1/2, 0)": [20, 20, 43, 43, 48, 48, 55, 55, 57, 57, 77, 77, 90, 90, 96, 96, 102, 102, 121, 121, 131, 131, 132, 132], "q = (1/2, 0, 0)": [26, 26, 32, 32, 42, 42, 52, 52, 57, 57, 60, 60, 74, 74, 88, 88, 102, 102, 119, 119, 129, 129, 137, 137], "q = (0, 1/2, 1/2)": [27, 27, 48, 48, 55, 55, 63, 63, 76, 76, 83, 83, 84, 84, 94, 94, 107, 107, 118, 118, 122, 122, 122, 122], "q = (0, 0, 1/2)": [31, 31, 36, 36, 52, 52, 58, 58, 69, 69, 74, 74, 82, 82, 89, 89, 98, 98, 114, 114, 122, 122, 129, 129], "q = (1/2, 1/2, 1/2)": [34, 34, 34, 34, 59, 59, 59, 59, 72, 72, 72, 72, 97, 97, 97, 97, 111, 111, 111, 111, 121, 121, 121, 121], "q = (1/2, 1/2, 0)": [34, 34, 34, 34, 48, 48, 48, 48, 60, 60, 60, 60, 98, 98, 98, 98, 113, 113, 113, 113, 131, 131, 131, 131], "q = (1/2, 0, 1/2)": [37, 37, 42, 42, 47, 47, 52, 52, 72, 72, 78, 78, 80, 80, 84, 84, 106, 106, 109, 109, 125, 125, 125, 125]}, "dispersion_cm-1": {"(ζ, 0, 0)": {"ζ = 0": [0, 0, 0, 35, 41, 50, 50, 51, 56, 58, 69, 69, 73, 76, 79, 95, 104, 106, 114, 117, 129, 130, 131, 142], "ζ = 1/8*": [7, 8, 15, 36, 39, 49, 50, 52, 56, 56, 68, 69, 75, 76, 79, 94, 104, 106, 115, 117, 129, 130, 132, 141], "ζ = 1/4*": [14, 15, 29, 37, 37, 46, 50, 52, 53, 55, 66, 70, 71, 78, 81, 93, 102, 104, 117, 118, 129, 129, 133, 140], "ζ = 3/8*": [20, 23, 31, 40, 40, 44, 46, 53, 54, 56, 63, 65, 72, 76, 85, 91, 101, 103, 118, 119, 129, 129, 135, 138], "ζ = 1/2": [26, 26, 32, 32, 42, 42, 52, 52, 57, 57, 60, 60, 74, 74, 88, 88, 102, 102, 119, 119, 129, 129, 137, 137]}, "(0, ζ, 0)": {"ζ = 0": [0, 0, 0, 35, 41, 50, 50, 51, 56, 58, 69, 69, 73, 76, 79, 95, 104, 106, 114, 117, 129, 130, 131, 142], "ζ = 1/8*": [16, 18, 28, 39, 41, 49, 51, 51, 55, 55, 61, 63, 80, 83, 91, 97, 106, 108, 114, 116, 129, 130, 131, 140], "ζ = 1/4*": [30, 37, 41, 44, 45, 45, 49, 51, 53, 56, 58, 60, 88, 90, 101, 103, 104, 108, 114, 118, 129, 130, 131, 137], "ζ = 3/8*": [30, 30, 41, 42, 42, 49, 54, 55, 57, 58, 63, 70, 89, 97, 97, 100, 100, 106, 119, 120, 130, 130, 131, 134], "ζ = 1/2": [20, 20, 43, 43, 48, 48, 55, 55, 57, 57, 77, 77, 90, 90, 96, 96, 102, 102, 121, 121, 131, 131, 132, 132]}, "(0, 0, ζ)": {"ζ = 0": [0, 0, 0, 35, 41, 50, 50, 51, 56, 58, 69, 69, 73, 76, 79, 95, 104, 106, 114, 117, 129, 130, 131, 142], "ζ = 1/8*": [9, 10, 27, 35, 45, 50, 50, 52, 58, 58, 69, 70, 73, 76, 80, 94, 103, 107, 114, 115, 129, 131, 131, 140], "ζ = 1/4*": [18, 19, 35, 45, 50, 51, 55, 56, 56, 62, 68, 71, 75, 76, 83, 93, 98, 107, 111, 115, 127, 128, 130, 135], "ζ = 3/8*": [26, 28, 34, 42, 51, 53, 57, 58, 68, 69, 69, 70, 78, 86, 86, 91, 91, 105, 109, 118, 123, 125, 129, 130], "ζ = 1/2": [31, 31, 36, 36, 52, 52, 58, 58, 69, 69, 74, 74, 82, 82, 89, 89, 98, 98, 114, 114, 122, 122, 129, 129]}}, "density_of_states": {"bin_width_cm-1": 10, "percent_of_modes": [0, 1, 4, 7, 11, 14, 8, 7, 7, 7, 10, 8, 12, 5, 0]}, "mean_frequency_cm-1": 81, "mean_frequency_by_element_cm-1": {"Au": 69, "Sn": 92}, "debye_temperature_of_the_mean_frequency_K": 155, "widest_gap_cm-1": 0, "zero_point_energy_meV_per_atom": 15.0, "vibrational_free_energy_meV_per_atom": {"50 K": 13, "100 K": 3, "200 K": -32, "298 K": -80, "600 K": -270, "1000 K": -583}, "vibrational_entropy_J_per_K_mol_atoms": {"50 K": 11.8, "100 K": 25.3, "200 K": 41.4, "298 K": 51.2, "600 K": 68.5, "1000 K": 81.2}, "isochoric_heat_capacity_J_per_K_mol_atoms": {"50 K": 16.2, "100 K": 22.0, "200 K": 24.2, "298 K": 24.6, "600 K": 24.9, "1000 K": 24.9}, "isochoric_specific_heat_at_298_K_J_per_g_K": 0.156, "mean_on_site_force_constant_N_per_m": {"Au": 65, "Sn": 66}, "rms_displacement_along_one_axis_at_298_K_Å": {"Au": 0.12, "Sn": 0.122}, "rms_displacement_along_one_axis_at_0_K_Å": {"Au": 0.039, "Sn": 0.044}, "rms_displacement_by_axis_at_298_K_Å": {"Au": {"a": 0.112, "b": 0.139, "c": 0.106}, "Sn": {"a": 0.13, "b": 0.13, "c": 0.103}}}, "measured": ["Measured on AuSn (P63/mmc): heat capacity 12.263 cal/(mol K) (298 K).", "Measured on AuSn (P63/mmc): heat capacity 12.06 cal/(mol K) (298.15 K).", "Measured on AuSn (P63/mmc): standard entropy 93.7 J/(mol K) (298 K).", "Measured on AuSn (P63/mmc): standard entropy 23.22 cal/(mol K) (298.15 K).", "Measured on AuSn (P63/mmc): standard entropy 23.45 cal/(mol K) (298 K)."], "ground_state": {"method": "r²SCAN", "program": "dft", "energy_above_hull_meV_per_atom": 32, "magnetic_order": "none"}, "notes_on_the_results": {"notes": ["The zone's boundary is listed only where a wave doubles the cell. The softest mode there has 65% of its kinetic energy on Au and 35% on Sn.", "The spectrum has no gap wider than 6 cm⁻¹.", "The remaining notes are on the crystal's structure and ground state.", "The crystal lies 32 meV per atom above another structure of this formula, a measured one (COD 1510301) in space group P6_3/mmc."]}, "run_times": {"this_property": ["r²SCAN single point (8 atoms, 576 k-points): 33 s on 4 vCPUs (AMD EPYC).", "r²SCAN single point, 48 runs: from 21 s (8 atoms, 1,152 k-points) to 4.0 min (32 atoms, 144 k-points) on 16 vCPUs (AMD EPYC), summing to 64 min.", "phonopy, phonon spectrum and thermal properties from given force constants (8 atoms): 2 s on 4 vCPUs (AMD EPYC).", "phonopy, phonon density of states from given force constants (8 atoms): 2 s on 4 vCPUs (AMD EPYC).", "phonopy, phonon dispersion from given force constants (8 atoms): 2 s on 4 vCPUs (AMD EPYC).", "Together these used 17 vCPU-hours."]}}